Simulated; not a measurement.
{"step": "SiH4* + Cl* → SiH3* + HCl*", "face": "C49-TiSi₂(021)", "about": "Part of a network of reactions for the thermal atomic layer deposition of TiSi2 on itself. The slab was cut from the crystal at rev-vdW-DF2's lattice (a = 3.537, b = 13.585, c = 3.572 Å), and is 8.6 Å thick, with its lowest 56% of atoms held and Si outermost. In rev-vdW-DF2 it had the lowest surface energy, by only 0.1%, of 34 endings of 9 low-index faces that aren't polar, each in its smallest cell, at chemical potentials midway between those of the film's equilibria with its two neighbouring solids. In rev-vdW-DF2's tests of this slab with Cl, CO and an adatom, a finer k-mesh than the energies' moved an energy of adsorption by up to 0.010 eV (0.7%), a wider cell (where the site was the same) by 0.01 eV (0.8%), and more held layers by 0.04 eV (3.3%), where the percentages are of those energies' mean size. By rev-vdW-DF2's static energies this ending would take up more Si even at the film's Si-poor limit, so a lone fragment here binds to a face that would probably be partly covered. The solid TiSi2 of a cycle's reactions is the usual form, against which this one's static energy is -0.015 eV an atom in rev-vdW-DF2. The film is taken to be this form of the crystal, though it may grow in another, or be amorphous.", "method": "Plane-wave PAW DFT in our DFT code. rev-vdW-DF2 made the structures and vibrations, from starts that learned potentials proposed, and r²SCAN+rVV10, optB88-vdW and RPBE are single points on those structures. optB88-vdW is close kin to rev-vdW-DF2, so their agreement shows little, and RPBE has no dispersion, so it binds large fragments too weakly. A star marks what is adsorbed. Each fragment is alone in its cell on a clean face, where a film that grows is crowded and rough. Energies are electronic, with no zero-point energy unless they say so. The slab is Ti30Si60, with its lowest 50 atoms held, in a cell of 1.36 nm² by 25 Å, with a dipole correction. Its k-mesh is 2×2 shifted for structures and 3×3 for energies, which are extrapolated from a Gaussian smearing of 0.2 eV. Each energy had a search for lower electronic states. rev-vdW-DF2's also tested for a magnet, and the other methods have spin only where it found one. Wavenumbers are with the slab held still, so by the reduced mass the stretch of a bond to one of its atoms is too low, by up to about half where that atom is much the lighter. Reactants and products are each at their lowest found, and apart, from runs that aren't among those timed here. For a metal complex that any cycle doses, a whole silane, H2, O2, O3 and N2O, that is only among the forms in which it lands from the gas. Atoms count as bonded within 1.22 times the sum of their covalent radii plus 0.1 Å, and hollows of different stacking aren't told apart.", "search": "The learned potential PET-MAD began 18 scans and 40 guesses with the bonds half made, and refined the lowest, which it also tried at 24 other places. Another learned potential climbed from 32 copies of the lowest tops. DFT tried 3 of the lowest paths, and a lower one may exist. Moves between sites and conformers are taken to be faster than the step. One calculator jumped between all these structures, which is the likely cause of any warning on its trajectory's energy.", "known_errors": ["Against 15 barriers of small molecules on Ru, Rh, Ir and NiAl, derived from measurements (three are those of functionals that match molecular beams, one of them RPBE), the mean absolute error was 0.41 eV (46% of the mean size) in rev-vdW-DF2, 0.50 (55%) in r²SCAN+rVV10, 0.35 (39%) in optB88-vdW and 0.16 (18%) in RPBE. On average rev-vdW-DF2 put the 7 from the gas 0.56 eV (77%) too low, the 5 splittings on the surface 0.29 eV (31%) too low and the 3 recombinations 0.28 eV (22%) too high. In rev-vdW-DF2, 29 differences between them of over 0.2 eV (0.87 on average) were 58% off, and 86% had the right sign. So rev-vdW-DF2 missed our pass mark (0.2 eV and 25%, with differences under 50% off and 85% right in sign). RPBE met it. Trends between faces are barely tested. No measured case had a halogen, a precursor or a large ligand, or was on Mo or a silicide.", "A random 162 steps were searched again on PET-MAD alone, about three times as hard and from another seed. In rev-vdW-DF2 its top was over 0.1 eV lower (about 14% of a typical barrier) in 24, and that much higher in 11. Only 10 of the lower ones were converged saddles that lead to the products, and those were at most 0.5 eV lower.", "As a test of the program alone, VASP made r²SCAN+rVV10 single points on the same structures for 1099 steps of smaller fragments without spin. Its barriers differed from our DFT code's by a mean 0.004 eV (0.6% of their mean size), and by at most 0.03."], "outcome": "The top is a saddle that was converged on DFT's forces, with a negative curvature along its mode. DFT relaxations from its two sides gave the structures before and after it. Those could stop at 0.05 eV/Å, so either may be a shelf and no true minimum. It's the highest point of a path of several stages, not all of which DFT followed.", "top_above_the_reactants_eV": {"rev-vdW-DF2": 0.98, "r²SCAN+rVV10": 1.01, "optB88-vdW": 1.08, "RPBE": 0.91, "range": "0.17 eV, 17% of their mean size (0.10 eV without RPBE)"}, "reaction_energy_eV": {"rev-vdW-DF2": 0.51, "r²SCAN+rVV10": 0.52, "optB88-vdW": 0.55, "RPBE": 0.27, "range": "0.28 eV, 61% of their mean size (0.04 eV without RPBE)", "signs": "agree"}, "rates": {"about": "By transition-state theory, at kT/h over the highest in free energy of the top and the two sides, with no tunnelling, diffusion or count of equivalent paths. Where two fragments meet, a constant is per site, and is to be multiplied by both coverages. The adsorbate's atoms vibrate harmonically on a rigid slab, with imaginary modes and those under 50 cm⁻¹ raised to that, which understates the entropy of what is loosely bound.", "°C": [200, 300, 400], "forward": {"rev-vdW-DF2_zero_point_change_to_the_top_eV": -0.13, "rev-vdW-DF2_prefactor_over_the_top_at_300_°C_per_s": "2.2e+12", "log10_rate_constant_per_s": {"rev-vdW-DF2": [3.2, 4.9, 6.0], "r²SCAN+rVV10": [2.9, 4.6, 5.8], "optB88-vdW": [2.2, 4.0, 5.3], "RPBE": [4.0, 5.5, 6.5], "range": [1.8, 1.5, 1.2], "range_without_RPBE": [1.0, 0.9, 0.7]}}, "backward": {"rev-vdW-DF2_zero_point_change_to_the_top_eV": -0.1, "rev-vdW-DF2_prefactor_over_the_top_at_300_°C_per_s": "7.2e+11", "log10_rate_constant_per_s": {"rev-vdW-DF2": [7.9, 8.6, 9.1], "r²SCAN+rVV10": [7.7, 8.4, 9.0], "optB88-vdW": [7.3, 8.1, 8.7], "RPBE": [6.0, 7.1, 7.8], "range": [1.9, 1.5, 1.3], "range_without_RPBE": [0.6, 0.5, 0.4]}}}, "in_rev-vdW-DF2": {"apart": {"SiH4*": "H to 1 Ti", "Cl*": "Cl to 1 Si and 1 Ti", "HCl*": "no bond to the slab", "SiH3*": "Si to 1 Si and 1 Ti; H to 1 Ti"}, "along_the_path": {"before": {"eV_against_the_top_on_the_structures_mesh": -0.48, "parting_Si1–H2_Å": 1.74, "forming_H2–Cl6_Å": 2.71, "bonded": "Si to 1 Si and 1 Ti; H to 1 Si; H to 1 Ti; Cl to 1 Si"}, "top": {"eV_against_the_top_on_the_structures_mesh": 0.0, "parting_Si1–H2_Å": 2.18, "forming_H2–Cl6_Å": 1.64, "bonded": "Si to 1 Si and 1 Ti; H to 1 Si; H to 1 Ti; Cl to 1 Si"}, "after": {"eV_against_the_top_on_the_structures_mesh": -0.47, "parting_Si1–H2_Å": 3.8, "forming_H2–Cl6_Å": 1.32, "bonded": "Si to 1 Si and 1 Ti; H to 1 Ti"}}, "at_the_top": {"bonds_to_the_slab_Å": {"Si1–Si(s)": [2.33], "Si1–Ti(s)": [2.76], "H2–Si(s)": [1.87], "H3–Ti(s)": [1.92], "Cl6–Si(s)": [2.44]}, "own_bonds_Å": {"Si1–H3": 1.59, "Si1–H4": 1.49, "Si1–H5": 1.49, "H2–Cl6": 1.64}, "bader_charge_e": -0.52, "bader_charges_e": {"Si1": 1.79, "H2": 0.06, "H3": -0.64, "H4": -0.62, "H5": -0.62, "Cl6": -0.49}, "work_function_eV": {"clean": 4.95, "with_it": 4.86}, "d_band_centre_of_the_bonded_atoms_when_clean_eV": 1.01, "largest_move_of_a_slab_atom_Å": 0.25, "wavenumbers_cm-1": "762i 46 105 144 193 223 299 318 430 535 543 729 750 857 1199 1596 2155 2175", "structure_Å": "Si1 0.00 0.00 1.46; H2 -1.43 -1.65 1.30; H3 0.99 1.14 0.97; H4 -1.00 0.74 2.28; H5 0.87 -0.89 2.28; Cl6 -2.31 -2.67 2.22; Ti(s) 0.89 1.03 -0.95; Si(s) -0.92 -1.06 -0.40; Si(s) -3.04 -3.51 0.05"}}, "notes": ["SiH4* is taken as it lands from the gas, with no full bond from its Si to the slab. A form with one may be much lower, and may be the one in which it lands on another face."], "run_times": ["a search for a fragment's poses with the learned potential PET-MAD (95 atoms): 227 s on 16 vCPUs (Intel Xeon).", "a search for a step's saddles with the learned potential PET-MAD (96 atoms): 1,363 s on 16 vCPUs (Intel Xeon).", "rev-vdW-DF2 search for a saddle and its ends in our DFT code, with the learned potential PET-MAD choosing the steps, 2 runs (96 atoms): 558 to 1,723 s each on 16 vCPUs (AMD EPYC, Intel Xeon).", "rev-vdW-DF2 relaxation of a slab in our DFT code (90 atoms): 52 s on 16 vCPUs (Intel Xeon).", "rev-vdW-DF2 single point on a slab in our DFT code, with a search for lower electronic states, 3 runs (90 to 96 atoms): 31 to 283 s each on 16 vCPUs (AMD EPYC, Intel Xeon).", "r²SCAN+rVV10 single point on a slab in our DFT code, with a search for lower electronic states, 2 runs (90 to 96 atoms): 116 to 119 s each on 16 vCPUs (AMD EPYC).", "optB88-vdW single point on a slab in our DFT code, with a search for lower electronic states, 2 runs (90 to 96 atoms): 33 to 72 s each on 16 vCPUs (AMD EPYC, Intel Xeon).", "RPBE single point on a slab in our DFT code, with a search for lower electronic states, 2 runs (90 to 96 atoms): 44 s each on 16 vCPUs (AMD EPYC).", "searches for saddles and their ends with a learned potential, and not DFT (96 atoms): 22 s on one shared H100.", "rev-vdW-DF2 force constants of an adsorbate by finite differences in our DFT code (96 atoms): 1,469 s on 16 vCPUs (Intel Xeon)."]}